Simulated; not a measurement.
{"formula": "La4Al2O9", "space_group": "P2_1/c", "property": "point defect", "of": {"defect": "La on Al's site", "site": ["Al", "4e", 0.1503, 0.1937, 0.6229]}, "method": {"name": "r²SCAN supercell at one k-point, searched from several starting structures in PBEsol, corrected for its size, and set against HSE06's band edges", "program": "VASP 6.6.1, with our DFT code for the band edges and the permittivity, and pydefect 0.10.1 for the correction", "known_error": "This sort of defect wasn't checked systematically, but donors' levels deeper than 0.1 eV were 0.4 eV from measured ones on average, and anion vacancies' 0.6 eV, and localised holes were up to 0.8 eV too deep; formation energies were 0.5 eV off for Schottky and Frenkel pairs, nearly all in halides, and a like calculation of neutral oxygen vacancies was 0.8 eV off."}, "notes": ["The remaining notes are on the crystal's structure and ground state.", "The gap in r²SCAN is typically 20 to 30% too narrow, by our tests."], "caution": "Some of these results are doubtful; see the notes after them.", "values": {"host_band_gap_eV": 5.71, "stable_charges": [2, 1, 0, -1, -2, -3], "transition_levels": [{"charges": "+2/+1", "above_valence_band_eV": null, "below_conduction_band_eV": null}, {"charges": "+1/0", "above_valence_band_eV": 1.06, "below_conduction_band_eV": 4.65, "kind": "hole localised at the defect"}, {"charges": "0/-1", "above_valence_band_eV": 4.96, "below_conduction_band_eV": 0.75}, {"charges": "-1/-2", "above_valence_band_eV": 5.4, "below_conduction_band_eV": 0.31}, {"charges": "-2/-3", "above_valence_band_eV": 5.56, "below_conduction_band_eV": 0.16}], "formation_energy_with_fermi_level_at_valence_band_top_eV": {"+2": 0.06, "+1": 0.87, "0": 1.93, "-1": 6.89, "-2": 12.3, "-3": 17.85, "-4": 23.76}, "formation_energy_with_fermi_level_in_mid_gap_eV": 1.93, "growth_for_these_energies": {"favours_the_defect": "most", "chemical_potentials_from_elements_at_0_K_eV": {"La": -0.76, "Al": -0.43}, "in_equilibrium_with": ["the phases into which the crystal would decompose, in its place", "solid La₂O₃ from the Materials Project", "solid LaAlO₃ from the Materials Project"]}, "unpaired_electrons": {"+2": 0, "+1": 1, "0": 0, "-1": 1, "-2": 2, "-3": null}, "capture_of_a_carrier": {"charge_before": 1, "captures": "electron", "zero_phonon_line_eV": 4.65, "relaxation_energy_eV": 1.42, "mean_phonon_energy_meV": 53, "huang_rhys_factor": 26.6, "classical_barrier_to_nonradiative_capture_eV": 1.84, "emission_peak_if_radiative_eV": 3.23, "emission_width_at_300_K_eV": 0.74}}, "structure": {"cell": {"a": 7.946, "b": 11.087, "c": 11.449, "beta": 109.82}, "sites": [["La", "4e", 0.0246, 0.0943, 0.2922], ["La", "4e", 0.1667, 0.6256, 0.5737], ["La", "4e", 0.3369, 0.1262, 0.9173], ["La", "4e", 0.4721, 0.5811, 0.188], ["Al", "4e", 0.1503, 0.1937, 0.6229], ["Al", "4e", 0.2721, 0.6957, 0.8689], ["O", "4e", 0.0633, 0.7392, 0.8778], ["O", "4e", 0.0703, 0.0079, 0.8981], ["O", "4e", 0.1374, 0.2284, 0.4708], ["O", "4e", 0.2029, 0.0445, 0.6748], ["O", "4e", 0.2694, 0.7172, 0.2388], ["O", "4e", 0.281, 0.2156, 0.2471], ["O", "4e", 0.279, 0.5443, 0.8268], ["O", "4e", 0.4146, 0.7336, 0.0172], ["O", "4e", 0.4252, 0, 0.1064]], "relaxed_in": "r²SCAN", "starting_structure": "a calculated one from the Materials Project"}, "ground_state": {"method": "r²SCAN", "program": "our DFT code", "energy_above_hull_meV_per_atom": 12, "magnetic_order": "none"}, "notes_on_the_results": {"notes": ["Charges from +2 to −4 were calculated, in a supercell of 120 atoms whose images lie 11.5 Å apart. There, at one mean-value k-point, away from Γ, VASP relaxed 32 defect structures with PBEsol, and then, with r²SCAN, the best at each charge that the defect held. A relaxation stops, often at its first step in the second functional, once it is predicted to gain under 4 meV more in the first or 8 meV in the second, and that gain is counted. One that runs out of steps may have up to 50 meV left. The size correction (after Kumagai and Oba) uses a static permittivity of 13.2 to 17.8 by axis. Of two sites it is on the one that is lowest at a charge of 0, by 0.26 eV in PBEsol. Its other charges were started only there, and on another site its levels may differ.", "Aligned by the mean electrostatic potential, HSE06's valence-band top lies 0.71 eV below r²SCAN's, and its conduction-band bottom 0.25 eV above r²SCAN's, whose gap is 4.76 eV with the supercell's settings. Unless it is said below, a deep level stays put while those edges move, so its depth changes by that edge's shift.", "The level (+2/+1) isn't settled, since if the localised hole comes out too deep, it comes out too near the valence band. The crossing (+2/0) doesn't depend on that, and lies 0.93 eV above the valence-band top. At the level (+1/0) the hole is localised on a pair of O that were 2.77 Å apart. Its energy is taken from the orbital that it empties, in the distorted cell with that orbital filled, since r²SCAN would spread it out, and moves with the valence-band top from r²SCAN to HSE06.", "At a charge of 0, it has 4 O at 2.18 to 2.44 Å, where Al had 4 O at 1.76 Å, and lies 0.8 Å off the site, and 2 O atoms have moved 0.7 Å off their sites. At a charge of −1, with one unpaired electron and 61% of the atoms' spin on three La, it has 4 O at 2.22 to 2.41 Å, where Al had 4 O at 1.76 Å, and lies 0.8 Å off the site. At a charge of +2, it has 4 O at 2.13 to 2.49 Å, where Al had 4 O at 1.76 Å, and lies 1.0 Å off the site, and one O atom has moved 1.6 Å off its site, and two O have formed a bond of 1.49 Å. At a charge of −2, with two unpaired electrons and 59% of the atoms' spin on three La, it has 4 O at 2.26 to 2.38 Å, where Al had 4 O at 1.76 Å, and lies 0.6 Å off the site, and 2 O atoms have moved 0.7 Å away from the defect's site. At a charge of −3, with one unpaired electron and 63% of the atoms' spin on five La, it has 4 O at 2.26 to 2.34 Å, where Al had 4 O at 1.76 Å, and lies 0.4 Å off the site, and 2 O atoms have moved 0.8 Å away from the defect's site. At a charge of +1 the defect has the localised hole. It is shared by two O, which close from 2.77 to 2.33 Å and hold 45% and 33% of its orbital.", "These energies put the crystal 12 meV per atom above its competing phases of other formulas, which is within the functional's error, so it is taken as level with them, which narrows the chemical potentials' range or fixes them.", "At a charge of +1 the defect can capture an electron from the conduction-band bottom, which frees 4.65 eV. The atoms then move, by 4.0 amu^½ Å in mass-weighted distance, and give 1.42 eV to phonons, so the emission peaks at 3.23 eV. Of that relaxation, 0.31 eV is the correction for the cell's size, mostly for the ions' polarisation beyond it. The motion and its forces are only those within the cell. By the forces that set off that motion, the phonons' mean energy is 53 meV, and so the Huang–Rhys factor is 27. That makes the band 0.65 eV wide at half its height in the cold, and 0.74 eV at 300 K. The two states' parabolas cross 1.8 eV up, which is the classical barrier to capture without light. Any error in HSE06's gap passes into these energies. Stiff modes rule the phonons' mean energy, so the Huang–Rhys factor is a lower bound. In our tests in GaN, this method's emission peaks were 0.15 to 0.9 eV too low.", "Where La has a partly filled d or f shell, its levels are less sure, since r²SCAN misplaces such a shell. The spin isn't settled, since with three unpaired electrons the charge of −3 lies only about 0.04 eV higher than with one. Much of the conduction-band bottom lies on La, whose 4f levels r²SCAN misplaces, so the defect's levels are less sure than usual. That near the conduction-band bottom, and at so high a charge, (−2/−3) may not lie in the gap at all, given the error of the correction for the cell's size.", "By this method a hole also traps itself in the perfect crystal, by 0.65 eV, so no more than the rest of its depth binds it to the defect.", "These numbers aren't settled, and are only for information. Counted from the valence-band top, the runs put the level (+2/+1) at 0.81 eV.", "O₂ is taken as no richer than at 1000 K and 1 bar, and all else is at 0 K. The supercell's shape and volume were held, and the strain around this La reaches its images, so the formation energies may be too high or too low.", "At a charge of −4, where it isn't stable, the last carriers may be the band's own, which only so small a cell holds near the defect. The level (−2/−3) lies inside r²SCAN's own conduction band, and would leave the gap if it moved with that edge to HSE06's. The charges +1 and −2 are stable by 0.13 eV at most, which is within this method's error, so they may not all be stable. Each charge's spin was chosen at a k-point that splits degenerate levels, and in PBEsol unless another came close there, so a higher one may be the true one. An electron that might trap itself beside it wasn't sought. This La has its usual valence at a charge of 0, so at −2 and −3 the last electrons may be trapped on the host's atoms beside it. This La has no valence electron left to give once the defect's charge is 0, so at +2 the further holes are on the host's atoms. Only the nearest neighbours are listed, so longer bonds may be left out. HSE06 often makes so wide a gap too narrow, by a few tenths of an eV or, in the widest, by over 2 eV, so levels may lie further from one edge or both than is given, and one just inside the true gap may be missed. The edges' error also passes into the formation energies of charged states, and of those with a shallow or localised carrier."]}, "run_times": {"this_property": ["Our DFT code, r²SCAN single point (60 atoms, 12 k-points): 15 s on 16 vCPUs (AMD EPYC).", "Our DFT code, HSE06 single point with band energies (60 atoms, 6 k-points, bands at 1 k-point): 7.9 min on 32 vCPUs (AMD EPYC).", "Our DFT code, r²SCAN single point with band energies (60 atoms, 24 k-points, bands at 4 k-points): 22 s on 16 vCPUs (AMD EPYC).", "Our DFT code, r²SCAN DFPT Γ-point phonons, permittivity and Born charges with their ground state (60 atoms, 12 k-points, further k-points of its own for the field's response): 6.8 min on 16 vCPUs (AMD EPYC).", "pydefect, finite-size charge corrections, 40 runs: 2 to 10 s each on 4 vCPUs, summing to 1.9 min.", "Its runs, timed or not, include those on the perfect crystal, and any on an element, but not those behind its hull of competing phases."]}}